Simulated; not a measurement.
{"material": "amorphous SiO₂/largely crystalline HfO₂ with an oxide layer of 75% Nd and 25% Dy", "family": "dipole layers between amorphous silica and largely crystalline hafnia", "design": {"dopant": "Dy", "codopant": "Nd", "share": 75}, "added_cations_1e14_per_cm2": {"Dy": 1.81, "Nd": 5.44}, "method": "Learned potentials made this structure. NEP89 quenched the two films, and PET-MAD relaxed them, and then, with every mass set to 25 u, melted the middle of the stack at 5000 K, held it at 3200 K for 4.5 ps, cooled it to 1400 K in 9 ps and then to 100 K, and relaxed it. r²SCAN in our DFT code at 500 eV (PAW, Γ point, dipole correction) then relaxed it for up to 12 steps, towards 0.12 eV/Å. Atoms tagged 0 stayed where the potentials put them, and those tagged 2 moved as one body. The undoped stacks' and crystalline oxides' values were calculated beforehand in our DFT code, with the same PAW files. A threshold shift is the vacuum step of a blank, which is the same stack with a layer of HfO₂, less this stack's. The learned potential is poor for open 4f shells, so it melted Y in place of Dy, and only the DFT relaxation tells the two apart. There Dy is trivalent, with its 4f electrons held in the core, so their levels are left out of the gap. The learned potential is poor for open 4f shells, so it melted La in place of Nd, and only the DFT relaxation tells the two apart. There Nd is trivalent, with its 4f electrons held in the core, so their levels are left out of the gap.", "check_against_measurements": "This method missed its check: for six elements, differences between mean shifts were 0.32 V off, where 0.25 was allowed and predicting no change gives 0.44. That supports a large change's direction, and not its size. The other quantities are unchecked. Measured with Dy alone, in other stacks: about −0.25 V from a 1 nm cap, of which an unknown share reached the interface (Van Elshocht et al., Journal of Vacuum Science and Technology B 27, 209, 2009). No measured shift was compared for Nd.", "limits": "There is no silicon channel, gate metal or fixed charge, and the layer was put at the interface by hand. The potentials have no explicit long-range electrostatics. PET-MAD's energies favour large dipoles more than r²SCAN's do, so it probably exaggerates differences between layers. The slab's free faces can set its gap. The melt's height is fixed by an assumed volume for each oxide, which the added thickness mostly repeats.", "note": "This is one small glass. Its step scatters from glass to glass by 0.6 to 1.2 V, depending on the layer, so only the mean of many is a prediction. A state's shares are as our DFT code divides it among the atoms, and another division would give other shares.", "caution": "Some of these results are doubtful; see the notes after them.", "zero_of_the_shifts": "The blank only adds HfO₂ to HfO₂, which should shift nothing, yet its vacuum step lies 0.26 ± 0.05 V from that of the stack with no layer, for an unknown cause. So the zero of these shifts is unsure by about that much, and those from the blank were mostly more negative than the measured ones.", "threshold_shift_of_all_cells_V": {"mean": -0.584, "standard_error": 0.072, "cells": 128, "mean_from_the_stack_with_no_layer": -0.319}, "r2SCAN": {"vacuum_step_hafnia_less_silica_eV": -1.005, "slab_gap_eV": 4.166, "highest_filled_state_shares": {"O": 0.95, "Si": 0.02, "Hf": 0.01, "Nd": 0.02, "Dy": 0.0}, "lowest_empty_state_shares": {"O": 0.42, "Si": 0.0, "Hf": 0.56, "Nd": 0.02, "Dy": 0.0}, "threshold_shift_V": -0.285, "largest_force_left_eV_per_angstrom": 0.107, "dopants": {"Dy": {"effective_coordination_number": 5.15, "oxygen_bond_angstrom": 2.242, "share_of_its_oxygens_on_Si": 0.5, "share_of_its_oxygens_on_Hf": 0.38}, "Nd": {"effective_coordination_number": 5.68, "oxygen_bond_angstrom": 2.4, "share_of_its_oxygens_on_Si": 0.3, "share_of_its_oxygens_on_Hf": 0.61}}, "Si_O_Si_bridges": 42, "oxygens_on_one_Si": 12, "O_O_bonds": 0}, "structure_from_the_learned_potentials": {"cell_angstrom": [10.5, 10.5, 29.0], "elements": "O O O Si O Si Si Si Si O O O Si O O Si O O Si O Si O O Si O Si O Si O Si O O O O O Si O O Si O Si O O O O O O Si O O O O O O O Si O Si Si Si Si O Si O O O O O Si O O O O Hf O Hf Hf O O O O O O O O O Hf Hf O O O Hf O Hf O O O O Hf O Hf O O O Hf O Hf Hf O O O O Hf Hf Hf O Hf Hf O Hf O O O Hf Hf Hf O O O Hf O Hf O O O O O O O O Hf O O O O Nd O Dy O O O O O Nd O Nd O O Dy Nd O Nd O Nd", "tags": "10100111100101111100001100001000111111010101001000010001111010110101010022122122122221112121112222212211211121221221111211112212122111212111122211111111111111111111", "positions_angstrom": [[1.989, 5.025, 10.52], [8.64, 5.703, 7.4], [2.273, 9.778, 9.021], [5.654, 4.928, 6.59], [6.681, 10.021, 8.7], [5.356, 0.361, 8.507], [9.348, 4.683, 13.475], [1.473, 4.448, 11.984], [1.316, 4.677, 9.046], [6.353, 4.644, 8.037], [8.553, 8.902, 7.282], [9.531, 3.105, 13.772], [1.719, 0.686, 8.381], [0.794, 8.039, 11.077], [6.291, 6.405, 11.054], [9.744, 8.468, 11.182], [6.304, 4.883, 16.179], [4.391, 7.947, 9.716], [2.967, 1.622, 5.812], [2.766, 3.223, 5.501], [8.082, 9.222, 8.779], [2.188, 3.916, 7.87], [7.215, 7.832, 9.23], [0.272, 2.421, 10.391], [8.873, 7.211, 5.253], [7.969, 4.474, 8.247], [9.904, 9.843, 5.241], [2.728, 4.519, 6.455], [8.091, 4.985, 12.472], [0.227, 0.651, 5.782], [0.451, 7.987, 6.623], [4.494, 1.259, 5.319], [9.445, 1.696, 10.787], [9.268, 9.369, 9.836], [8.132, 4.787, 9.837], [3.47, 8.759, 8.581], [1.413, 1.563, 9.655], [5.694, 1.542, 15.231], [8.563, 2.838, 5.859], [5.514, 0.807, 12.655], [8.208, 5.837, 5.829], [9.5, 9.392, 12.467], [2.876, 1.287, 7.406], [2.708, 4.821, 12.956], [8.455, 3.114, 7.473], [5.592, 3.574, 5.725], [0.209, 5.236, 12.645], [9.53, 8.482, 6.069], [0.432, 0.506, 7.398], [6.58, 5.996, 5.782], [1.726, 0.815, 5.12], [4.463, 9.72, 7.737], [4.114, 5.325, 6.716], [0.811, 6.047, 8.409], [7.326, 1.817, 5.444], [5.978, 7.821, 10.277], [4.779, 0.592, 10.038], [6.05, 0.364, 14.162], [4.893, 10.31, 11.522], [1.43, 6.865, 7.157], [3.087, 4.991, 14.572], [1.761, 5.754, 6.006], [7.854, 5.828, 11.085], [0.074, 3.727, 9.435], [8.563, 4.352, 5.174], [1.08, 2.897, 11.77], [5.712, 1.647, 7.558], [5.978, 9.076, 11.325], [5.797, 2.002, 5.987], [8.874, 7.076, 11.169], [2.737, 7.598, 7.787], [9.898, 2.016, 5.478], [8.25, 3.103, 22.067], [9.724, 10.102, 23.451], [1.861, 10.069, 18.377], [9.726, 3.102, 23.451], [1.887, 8.352, 22.348], [6.902, 8.338, 20.227], [0.52, 4.85, 23.819], [3.0, 6.602, 22.064], [9.503, 3.059, 18.019], [5.721, 6.604, 21.87], [8.579, 1.353, 23.88], [3.328, 4.852, 23.878], [8.248, 6.605, 22.068], [6.702, 2.784, 18.016], [5.564, 3.085, 19.71], [2.875, 8.225, 18.45], [0.519, 8.353, 23.822], [9.549, 6.808, 17.931], [5.72, 10.102, 21.87], [5.727, 10.12, 19.81], [4.3, 4.774, 20.052], [0.169, 6.616, 19.725], [0.474, 3.101, 21.863], [5.768, 1.352, 23.827], [3.002, 3.102, 22.063], [8.58, 8.354, 23.88], [4.474, 3.101, 23.454], [4.424, 1.145, 19.379], [7.137, 1.354, 22.355], [3.327, 1.353, 23.877], [1.612, 6.557, 18.145], [7.984, 8.288, 16.291], [7.139, 4.853, 22.354], [7.655, 0.231, 14.036], [5.538, 6.572, 19.744], [0.288, 10.073, 19.723], [0.471, 10.101, 21.864], [6.779, 4.812, 20.031], [0.472, 6.603, 21.865], [8.58, 4.855, 23.879], [8.197, 8.378, 18.36], [7.135, 8.354, 22.357], [1.889, 4.851, 22.348], [1.622, 1.428, 20.16], [2.894, 4.877, 18.642], [2.699, 1.489, 18.36], [8.672, 1.42, 16.343], [4.471, 10.102, 23.454], [1.624, 8.278, 20.197], [9.612, 1.305, 19.847], [9.606, 4.912, 19.852], [5.361, 3.19, 16.259], [1.888, 1.353, 22.347], [9.724, 6.603, 23.451], [9.596, 8.381, 19.944], [5.769, 4.852, 23.824], [1.625, 4.902, 20.219], [4.472, 6.601, 23.454], [5.723, 3.102, 21.869], [8.268, 1.331, 18.273], [0.26, 0.645, 14.594], [4.144, 6.461, 18.156], [3.326, 8.352, 23.876], [4.432, 8.528, 19.656], [0.519, 1.353, 23.819], [6.861, 1.414, 20.234], [6.728, 6.889, 18.163], [6.944, 10.13, 18.232], [0.138, 3.17, 19.747], [2.999, 10.103, 22.064], [8.248, 10.103, 22.067], [5.767, 8.352, 23.829], [5.267, 9.522, 14.654], [0.285, 2.61, 15.824], [9.556, 10.004, 17.95], [9.06, 10.008, 15.547], [3.84, 6.413, 14.632], [3.505, 9.733, 12.15], [1.704, 4.91, 15.463], [3.932, 3.717, 15.027], [1.483, 8.261, 14.36], [8.073, 4.92, 17.76], [4.139, 3.272, 17.972], [5.524, 7.428, 15.966], [9.335, 5.415, 14.935], [3.508, 8.711, 16.65], [9.334, 1.028, 12.803], [2.507, 7.645, 12.298], [1.578, 3.246, 18.244], [0.458, 6.809, 15.802], [2.396, 1.37, 16.407], [2.793, 10.137, 14.896]]}, "structure_after_r2SCAN": {"cell_angstrom": [10.5, 10.5, 29.0], "elements": "O O O Si O Si Si Si Si O O O Si O O Si O O Si O Si O O Si O Si O Si O Si O O O O O Si O O Si O Si O O O O O O Si O O O O O O O Si O Si Si Si Si O Si O O O O O Si O O O O Hf O Hf Hf O O O O O O O O O Hf Hf O O O Hf O Hf O O O O Hf O Hf O O O Hf O Hf Hf O O O O Hf Hf Hf O Hf Hf O Hf O O O Hf Hf Hf O O O Hf O Hf O O O O O O O O Hf O O O O Nd O Dy O O O O O Nd O Nd O O Dy Nd O Nd O Nd", "tags": "10100111100101111100001100001000111111010101001000010001111010110101010022122122122221112121112222212211211121221221111211112212122111212111122211111111111111111111", "positions_angstrom": [[1.87, 4.984, 10.451], [8.64, 5.703, 7.4], [2.28, 9.786, 9.009], [5.654, 4.928, 6.59], [6.681, 10.021, 8.7], [5.35, 0.342, 8.466], [9.259, 4.615, 13.43], [1.313, 4.426, 11.88], [1.26, 4.653, 8.977], [6.353, 4.644, 8.037], [8.553, 8.902, 7.282], [9.439, 3.036, 13.592], [1.719, 0.686, 8.381], [0.792, 7.922, 10.946], [6.248, 6.402, 11.024], [9.777, 8.397, 11.16], [6.462, 4.929, 15.674], [4.376, 7.936, 9.693], [2.967, 1.622, 5.812], [2.766, 3.223, 5.501], [8.082, 9.222, 8.779], [2.188, 3.916, 7.87], [7.208, 7.819, 9.194], [0.145, 2.419, 10.186], [8.873, 7.211, 5.253], [7.969, 4.474, 8.247], [9.904, 9.843, 5.241], [2.728, 4.519, 6.455], [7.985, 5.018, 12.501], [0.227, 0.651, 5.782], [0.451, 7.987, 6.623], [4.494, 1.259, 5.319], [9.325, 1.644, 10.485], [9.25, 9.344, 9.862], [8.121, 4.785, 9.847], [3.47, 8.766, 8.559], [1.406, 1.595, 9.628], [5.947, 1.438, 15.024], [8.563, 2.838, 5.859], [5.469, 0.836, 12.506], [8.208, 5.837, 5.829], [9.618, 9.306, 12.475], [2.876, 1.287, 7.406], [2.598, 4.78, 12.76], [8.455, 3.114, 7.473], [5.592, 3.574, 5.725], [0.111, 5.228, 12.628], [9.53, 8.482, 6.069], [0.432, 0.506, 7.398], [6.58, 5.996, 5.782], [1.726, 0.815, 5.12], [4.472, 9.692, 7.688], [4.114, 5.325, 6.716], [0.811, 6.047, 8.409], [7.326, 1.817, 5.444], [5.971, 7.813, 10.234], [4.715, 0.561, 9.962], [6.203, 0.304, 13.902], [4.869, 10.288, 11.43], [1.43, 6.865, 7.157], [3.3, 4.949, 14.247], [1.761, 5.754, 6.006], [7.805, 5.826, 11.082], [-0.02, 3.714, 9.236], [8.563, 4.352, 5.174], [0.821, 2.906, 11.638], [5.712, 1.647, 7.558], [5.978, 9.077, 11.259], [5.797, 2.002, 5.987], [8.827, 7.064, 11.19], [2.737, 7.598, 7.787], [9.898, 2.016, 5.478], [8.416, 3.104, 21.487], [9.89, 10.103, 22.872], [2.062, 10.07, 17.831], [9.892, 3.103, 22.872], [2.053, 8.353, 21.768], [7.087, 8.345, 19.654], [0.686, 4.851, 23.239], [3.166, 6.603, 21.484], [9.675, 3.048, 17.4], [5.887, 6.605, 21.29], [8.745, 1.354, 23.3], [3.494, 4.853, 23.298], [8.414, 6.606, 21.488], [6.941, 2.791, 17.451], [5.775, 3.089, 19.141], [3.062, 8.226, 17.91], [0.685, 8.354, 23.242], [9.716, 6.782, 17.399], [5.886, 10.103, 21.291], [5.93, 10.127, 19.238], [4.465, 4.769, 19.441], [0.329, 6.593, 19.19], [0.639, 3.102, 21.284], [5.934, 1.352, 23.247], [3.168, 3.103, 21.483], [8.745, 8.355, 23.3], [4.64, 3.102, 22.874], [4.626, 1.141, 18.816], [7.303, 1.354, 21.776], [3.492, 1.354, 23.297], [1.77, 6.576, 17.613], [8.129, 8.244, 15.735], [7.304, 4.854, 21.774], [7.779, 0.191, 13.623], [5.702, 6.556, 19.163], [0.46, 10.029, 19.141], [0.637, 10.102, 21.285], [6.961, 4.812, 19.459], [0.637, 6.604, 21.285], [8.746, 4.856, 23.299], [8.376, 8.369, 17.807], [7.301, 8.354, 21.777], [2.055, 4.851, 21.768], [1.79, 1.418, 19.608], [3.045, 4.863, 18.02], [2.903, 1.473, 17.838], [9.062, 1.189, 15.753], [4.637, 10.102, 22.875], [1.793, 8.276, 19.635], [9.788, 1.267, 19.204], [9.774, 4.881, 19.282], [5.572, 3.204, 15.772], [2.054, 1.353, 21.768], [9.89, 6.604, 22.871], [9.758, 8.345, 19.429], [5.934, 4.852, 23.244], [1.802, 4.899, 19.629], [4.637, 6.602, 22.874], [5.889, 3.102, 21.29], [8.479, 1.287, 17.602], [0.618, 0.664, 14.032], [4.309, 6.461, 17.568], [3.492, 8.353, 23.296], [4.632, 8.528, 19.079], [0.685, 1.354, 23.239], [7.034, 1.412, 19.676], [6.9, 6.878, 17.607], [7.15, 10.125, 17.662], [0.293, 3.141, 19.168], [3.165, 10.103, 21.484], [8.414, 10.104, 21.488], [5.933, 8.353, 23.249], [5.445, 9.442, 14.313], [0.497, 2.497, 15.423], [9.803, 9.866, 17.383], [9.391, 9.721, 14.837], [3.977, 6.407, 14.137], [3.49, 9.665, 12.04], [2.099, 4.854, 15.376], [4.224, 3.671, 14.427], [1.465, 8.22, 14.09], [8.25, 4.922, 17.197], [4.327, 3.264, 17.413], [5.676, 7.398, 15.516], [9.4, 5.216, 14.937], [3.663, 8.69, 16.123], [9.463, 1.081, 12.537], [2.553, 7.549, 12.139], [1.743, 3.197, 17.698], [0.641, 6.634, 15.49], [2.612, 1.389, 15.887], [2.88, 10.123, 14.465]]}, "notes_on_the_results": {"known_limit": "Where our DFT code holds a lanthanide's 4f shell in the core, it uses pslibrary's PAW files with an added f projector. That projector was set by agreement with VASP, so a repeat in VASP isn't wholly independent. "}, "run_times": ["melt and quench of 2 cells with the learned potential PET-MAD, 64 runs (164 atoms): 2,217 to 6,336 s each on 4 vCPUs (AMD EPYC, Intel Xeon).", "r²SCAN relaxation in our DFT code, 128 runs (164 atoms): 153 to 1,060 s each on 16 vCPUs (AMD EPYC, Intel Xeon).", "HSE06 single point in our DFT code, 4 runs (164 atoms): 430 to 1,171 s each on 16 vCPUs (AMD EPYC, Intel Xeon)."]}